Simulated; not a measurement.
{"formula": "SrYO", "space_group": "C2/m", "property": "band gap", "method": {"name": "HSE06, without phonons or spin–orbit coupling", "program": "dft", "known_error": "In our tests HSE06 closed several narrow gaps, of up to 0.3 eV, and an optical one of 0.75 eV. A zero can also be false where the real crystal has a lower symmetry."}, "notes": ["The calculation keeps the crystal's symmetry, so it could miss a gap that needs orbitals or charges to order, or atoms to pair."], "caution": "The crystal's structure or ground state is in some doubt; see the notes after the results.", "structure": {"cell": {"a": 24.987, "b": 3.972, "c": 7.841, "beta": 91.97}, "sites": [["Sr", "4i", 0.0671, 0, 0.3577], ["Sr", "4i", 0.4245, 0, 0.1381], ["Y", "4i", 0.2078, 0, 0.1193], ["Y", "4i", 0.2089, 0, 0.6216], ["O", "4i", 0.25, 0, 0.374], ["O", "4i", 0.251, 0, 0.8763]], "relaxed_in": "r²SCAN+rVV10", "starting_structure": "a calculated one from the Alexandria database"}, "values": {"band_gap_eV": 0.0}, "ground_state": {"method": "r²SCAN+rVV10", "program": "dft", "energy_above_hull_meV_per_atom": 77, "band_gap_eV": 0.0, "magnetic_order": "none"}, "notes_on_the_results": {"notes": ["The remaining notes are on the crystal's structure and ground state.", "No moments are counted, by the atomic spheres and the net moment, but the run that gives the ground state's energy is spin-polarised, which the real crystal may not be. Its spin density's absolute value adds up to 0.27 μB per atom. Other results here may be for a state without spin."]}, "run_times": {"this_property": ["HSE06 single point with band energies (12 atoms, 49 k-points, bands at 11 k-points): 6.3 min on 16 vCPUs (AMD EPYC)."]}}